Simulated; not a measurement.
{"material": "amorphous Ti₅₆Co₄₄", "nominal_atomic_percent": {"Co": 44.0, "Ti": 56.0}, "how_its_cells_were_made": "The learned potential PET-OMat-S 1.0 cooled 6 melts of about 100 atoms (starting temperature 1600 to 1700 K) at 12 to 13 K/ps, with its pressure corrected to DFT's, to 45% of their starting temperature, and then to 300 K in a few ps. VASP, in r²SCAN at one k-point, with collinear spin from a ferromagnetic start, then relaxed each glass's atoms and volume at 0 K. So fast a quench leaves more disorder than a real glass has, and the composition may really crystallise or unmix.", "cell": "Number 4 of 6. One cell's values scatter about the glass's.", "atoms_in_the_cell": {"Co": 44, "Ti": 56}, "structure": {"method": "A learned potential's quench, relaxed in r²SCAN by VASP.", "cubic_cell_side_angstrom": 11.107, "positions_angstrom": {"Co": [[4.33, 5.37, 9.02], [6.58, 1.96, 3.88], [6.43, 8.76, 4.42], [4.05, 6.26, 6.39], [9.77, 10.79, 4.12], [5.58, 3.42, 2.08], [3.12, 7.52, 9.84], [0.85, 3.81, 9.78], [3.62, 6.77, 1.51], [4.63, 6.85, 3.84], [10.42, 8.91, 8.86], [9.83, 9.59, 6.44], [8.04, 1.68, 7.46], [7.29, 8.38, 2.03], [8.29, 3.96, 8.7], [9.71, 4.21, 2.08], [5.05, 10.91, 4.49], [9.93, 3.28, 6.37], [4.26, 9.64, 10.74], [9.46, 0.45, 11.07], [0.94, 3.78, 1.29], [2.77, 11.03, 1.09], [0.62, 10.94, 2.37], [2.46, 8.06, 3.39], [9.41, 6.68, 9.31], [5.85, 2.09, 11.05], [7.84, 6.45, 0.35], [10.51, 7.69, 0.42], [4.12, 2.19, 4.13], [2.34, 3.5, 4.86], [0.59, 5.19, 6.13], [3.87, 1.5, 7.86], [1.93, 9.69, 9.66], [5.96, 5.02, 7.26], [1.67, 1.11, 8.97], [8.41, 5.93, 7.1], [0.01, 8.64, 2.51], [7.29, 6.49, 3.82], [3.38, 2.77, 0.68], [9.91, 2.89, 11.07], [10.06, 0.81, 6.58], [5.78, 9.67, 6.73], [0.13, 7.03, 4.4], [6.44, 9.15, 9.3]], "Ti": [[2.98, 0.77, 5.84], [10.4, 1.73, 2.11], [9.18, 9.9, 1.85], [7.8, 4.18, 0.21], [1.2, 2.78, 6.96], [6.42, 6.82, 5.86], [3.84, 3.77, 6.67], [0.06, 10.17, 10.84], [10.59, 7.32, 6.87], [4.86, 0.97, 2.05], [5.65, 1.6, 6.04], [5.01, 4.58, 11.06], [10.46, 1.93, 8.86], [7.7, 4.12, 3.2], [2.45, 6.04, 4.81], [4.03, 0.78, 10.34], [7.55, 3.74, 6.23], [4.93, 8.98, 2.34], [6.56, 10.51, 0.26], [8.93, 8.44, 4.51], [8.38, 8.55, 10.54], [0.73, 9.3, 4.84], [7.09, 10.73, 3.23], [2.17, 5.49, 7.95], [5.98, 6.06, 2.08], [5.27, 4.45, 4.51], [3.36, 4.57, 2.46], [3.68, 10.12, 8.16], [7.02, 6.09, 9.19], [2.76, 10.51, 3.36], [0.82, 7.35, 9.62], [7.65, 1.77, 1.62], [6.14, 0.22, 8.4], [4.08, 8.75, 5.31], [9.2, 6.63, 2.32], [9.37, 5.56, 5.01], [5.41, 7.63, 10.96], [3.01, 3.2, 9.29], [5.87, 3.14, 8.72], [7.98, 8.35, 7.61], [2.13, 2.06, 2.66], [8.87, 1.93, 4.53], [2.2, 8.62, 0.96], [10.51, 4.83, 8.18], [4.83, 7.63, 8.09], [1.19, 1.63, 0.06], [7.73, 10.74, 5.88], [2.38, 5.42, 11.0], [0.2, 3.89, 3.97], [2.06, 8.08, 7.11], [10.42, 5.25, 11.05], [0.9, 6.27, 2.19], [8.93, 10.65, 8.69], [7.93, 1.76, 9.93], [0.49, 1.1, 4.68], [0.73, 10.63, 7.59]]}}, "density": {"method": "The volume that VASP's r²SCAN gave after the learned potential's quench.", "known_error": "Against 31 measured amorphous metals it was 3% high on average, and its root-mean-square error in a change was 9%.", "g_per_cm3": 6.39}}